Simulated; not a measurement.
{"formula": "CoCmO3", "space_group": "R-3c", "property": "effective masses", "method": {"name": "r²SCAN+U without spin–orbit coupling or phonons, as the bare bands' conductivity masses, averaged over each edge's carriers at 300 K", "program": "The DFT code and BoltzTraP2 26.3.1"}, "notes": ["A carrier's mass is the harmonic mean over directions.", "The distance to the next band is the least at one k-point, among the states within 0.1 eV of the edge.", "The moments are held in their order, which a real crystal may have lost at 300 K. Another order, even of nearly the same energy, can halve or double a heavy mass.", "These masses can depend strongly on the U, and with the same U two codes differed by a quarter in one of our tests. Real carriers in such a crystal may hop as small polarons, which are left out.", "In reality an actinide's 5f bands are much changed by spin–orbit coupling and by correlation, which are left out, so the figures for any edge that is made of them are only a rough guide.", "Coordinates of k are in the reciprocal axes of the conventional cell.", "The remaining notes are on the crystal's structure and ground state.", "Nearly all the compounds of Cm from which the hull is built are copies of like elements' compounds, so a missing competing phase is likelier than usual.", "In our tests on oxides, the gap in r²SCAN with a U missed measured ones by 0.5 eV on average, and was about as often too wide as too narrow.", "With spin–orbit coupling a gap in r²SCAN+U is usually too narrow, so it needn't be nearer the real one than the gap without.", "r²SCAN+U can choose the wrong magnetic order, or give one to a crystal that really has none."], "caution": "Some of these results are doubtful; see the notes after them.", "values": {"electron_mass_mₑ": 0.8, "electron_masses_by_direction_mₑ": {"in the ab plane": 0.77, "along c": 0.88}, "electron_density_of_states_mass_mₑ": 2.3, "effective_density_of_conduction_states_at_300_K_per_cm3": 8.8e+19, "conduction_bottom_at": "zone-boundary point k = (0, 0.5, 1)", "distance_to_the_next_conduction_band_of_its_spin_eV": 0.0, "hole_mass_mₑ": 4.5, "hole_masses_by_direction_mₑ": {"in the ab plane": 5.0, "along c": 3.6}, "hole_density_of_states_mass_mₑ": 11, "effective_density_of_valence_states_at_300_K_per_cm3": 9.1e+20, "valence_top_at": "zone-boundary point k = (0.5, 0, 0.5)", "distance_to_the_next_valence_band_of_its_spin_eV": 0.0}, "structure": {"cell": {"a": 5.409, "c": 12.743}, "sites": [["Co", "6b", 0, 0, 0], ["Cm", "6a", 0, 0, 0.25], ["O", "18e", 0.4296, 0, 0.25]], "relaxed_in": "r²SCAN+U (U = 2.3 eV on Co)", "starting_structure": "a guess, made by putting other elements into another crystal's structure, with its cell estimated from like compounds, by learned potentials and a fit to DFT's volumes"}, "ground_state": {"method": "r²SCAN+U", "program": "dft", "energy_above_hull_meV_per_atom": 40, "magnetic_order": "antiferromagnetic"}, "notes_on_the_results": {"notes": ["Spin–orbit coupling, which is left out, takes much of r²SCAN+U's gap, so the real masses may be far from these, and even several times lighter.", "HSE06 puts the valence top at zone-boundary point k = (0, 0.5, 1), so the holes' masses may differ from these.", "The gap of these bands, 1.32 eV, is well under HSE06's, 2.67, so their edges may be other states than the real ones, or have other shapes.", "The remaining notes are on the crystal's structure and ground state.", "One compound that might be among its lowest competing phases, Co₃Cm₄O₁₀ (structure by analogy, space group P2_1/c, with 68 atoms in its primitive cell), went uncalculated, so the energy above the hull may be too low.", "Another structure of this formula, one built by analogy with a form of NdCoO₃, in space group Pnma, lies 14 meV per atom below the crystal."], "on_the_method": {"known_error": "We have no test on magnets or on bands as narrow as its holes', whose masses depend strongly on the functional and the U, and whose real carriers often hop as small polarons."}}, "run_times": {"this_property": ["r²SCAN+U single point with band energies, 5 runs (10 atoms, 7×7×7 k-mesh, spin-polarised): from 36 s (bands at 255 k-points) to 78 s (bands at 293 k-points) on 16 vCPUs (Intel Xeon), summing to 4.4 min.", "r²SCAN+U single point with band energies (10 atoms, 7×7×7 k-mesh, bands at 44 k-points, spin-polarised): 1.7 min on 4 vCPUs (Intel Xeon).", "BoltzTraP2, band interpolation and Boltzmann transport (10 atoms, 12 bands, 617 irreducible k-points): 43 s on 4 vCPUs (AMD EPYC).", "Together these used 80 vCPU-minutes."]}}